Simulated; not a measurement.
{"formula": "Mn2OF3", "space_group": "Pnma", "property": "orbital make-up of the electronic states", "method": {"name": "r²SCAN+U (U = 1.7 eV on Mn), with Löwdin's projections of the states", "program": "our DFT code", "known_error": "In our tests on eleven compounds of Cr to Ni, VASP's U, which acts on other orbitals than our DFT code's, gave the d states 1 to 9 points more of the valence edge, in one made the lowest empty state another band's, and moved the d states' centre up by up to 0.4 eV and the anion's p down by up to 0.6 in the five where those were compared, while another choice of orbitals often changes a share by 10 to 60% of itself."}, "notes": ["Our DFT code projects the states on free atoms' orbitals, made orthogonal by Löwdin's method, and our own script averages over energy, so counts and shares are approximate.", "A shell's centre is the mean energy of the middle 80% of its filled states, over all its element's atoms, and its marks are the means around their 10% and 90% points. Its count includes its share of the bonds, so a formally empty shell has one too.", "What a shell has below the lowest energy that is counted, as in the 2s bands of N, O and F, is left out, so its count can be short.", "Energies are from the valence-band top, and states are counted down to −12 eV. A shell may have gaps between its marks, so its centre is a mean and needn't be a level. Weight in a distant band can pull a mark far out, and the centre too.", "The U lowers the filled states of the shell that it acts on and raises the empty ones, so these figures depend on its size.", "The shares of the highest filled and the lowest empty state are means over any states that are degenerate with them. Those within 0.3 eV can differ, since a flatter band nearby can outweigh that state.", "The rest of the states lies in shells that aren't named, such as most elements' outer s, or in no orbital, as between the atoms. Most metals' empty p shells aren't projected on, so their neighbours' counts and shares take in part of that weight.", "The remaining notes are on the crystal's structure and ground state.", "In our tests on five chlorides and bromides, the gap in r²SCAN with a U was up to 1.5 eV too narrow. We have tested no fluoride, whose gap may be several eV too narrow.", "r²SCAN+U can choose the wrong magnetic order, or give one to a crystal that really has none."], "caution": "The crystal's structure or ground state is in some doubt; see the notes after the results.", "values": {"filled_shells": {"Mn 3d": {"electrons_per_atom": 5.0, "centre_eV": -3.11, "lower_mark_eV": -6.2, "upper_mark_eV": -1.0}, "O 2p": {"electrons_per_atom": 5.1, "centre_eV": -3.19, "lower_mark_eV": -5.8, "upper_mark_eV": -1.0}, "F 2p": {"electrons_per_atom": 5.7, "centre_eV": -5.21, "lower_mark_eV": -6.6, "upper_mark_eV": -3.2}}, "shares_within_0.3_eV_of_the_valence_band_top_percent": {"Mn 3d": 50, "O 2p": 38, "F 2p": 8, "the rest": 4}, "shares_within_0.3_eV_of_the_conduction_band_bottom_percent": {"Mn 3d": 53, "O 2p": 28, "F 2p": 10, "the rest": 8}, "shares_of_the_highest_filled_state_percent": {"Mn 3d": 44, "O 2p": 44, "F 2p": 8, "the rest": 4}, "shares_of_the_lowest_empty_state_percent": {"Mn 3d": 54, "O 2p": 26, "F 2p": 10, "the rest": 10}}, "structure": {"cell": {"a": 10.299, "b": 6.07, "c": 5.033}, "sites": [["Mn", "4a", 0, 0, 0], ["Mn", "4c", 0.2347, 0.25, 0.4774], ["O", "4c", 0.4265, 0.25, 0.3424], ["F", "4c", 0.0874, 0.25, 0.7519], ["F", "8d", 0.1623, 0.0104, 0.2145]], "relaxed_in": "r²SCAN+U (U = 1.7 eV on Mn)", "starting_structure": "a calculated one from the Materials Project"}, "ground_state": {"method": "r²SCAN+U", "program": "our DFT code", "energy_above_hull_meV_per_atom": 57, "magnetic_order": "antiferromagnetic"}, "notes_on_the_results": {"notes": ["The remaining notes are on the crystal's structure and ground state.", "Another structure of this formula, one from the Materials Project in space group Imma, lies 26 meV per atom below the crystal.", "The electrons with a U may settle in several states, and this is the lowest that a search found in this cell."]}, "run_times": {"this_property": ["Our DFT code, r²SCAN+U single point with density of states (24 atoms, 60 k-points, 594-point k-mesh for the density of states, spin-polarised): 1.8 min on 16 vCPUs (AMD EPYC)."]}}